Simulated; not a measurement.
{"formula": "PrFe4P12", "space_group": "Im-3", "property": "plasma frequency and Fermi velocity", "method": {"name": "r²SCAN", "program": "Our DFT code and BoltzTraP2 26.3.1", "known_error": "In our tests on 28 metals, its plasma frequencies missed the measured ones by 13% in the median and were mostly too high, most of all in the magnets Fe and FeSn, at 1.7 and 2.6 times the measured."}, "notes": ["BoltzTraP2 interpolated the bands from 57 irreducible k-points. The sums over the Fermi surface are at 300 K, without spin–orbit coupling. The plasma frequency is Drude's, unscreened. All electrons are taken to have one mean free path λ, which isn't calculated. Correlations that make electrons heavier are left out.", "The remaining notes are on the crystal's structure and ground state.", "Pr is calculated as trivalent, with its 4f electrons held in the core, so their moment and levels are left out. Its PAW file is pslibrary's, regenerated with an added f projector that was set by agreement with VASP.", "r²SCAN puts the magnetic metals Cr, Fe and Co too low in energy beside many of their compounds, so one that has been made can seem unstable, most of all where that element is among its competing phases."], "values": {"plasma_frequency_eV": 1.58, "rms_fermi_velocity_1e5_m_per_s": 1.72, "resistivity_times_mean_free_path_1e-16_ohm_m2": 39.0}, "structure": {"cell": {"a": 7.798}, "sites": [["Pr", "2a", 0, 0, 0], ["Fe", "8c", 0.25, 0.25, 0.25], ["P", "24g", 0, 0.1511, 0.3536]], "relaxed_in": "r²SCAN", "starting_structure": "a measured one from the Crystallography Open Database"}, "ground_state": {"method": "r²SCAN", "program": "our DFT code", "energy_above_hull_meV_per_atom": 16, "magnetic_order_without_4f_moments": "none"}, "notes_on_the_results": {"notes": ["On their own k-mesh, these sums have 0.45 states per eV and atom at the Fermi level."]}, "run_times": {"this_property": ["Our DFT code, r²SCAN single point with band energies (17 atoms, 6×6×6 k-mesh, bands at 24 k-points): 16 s on 4 vCPUs (AMD EPYC).", "Our DFT code, r²SCAN single point with band energies, 2 runs (17 atoms, 6×6×6 k-mesh): 7 s (bands at 57 k-points) and 27 s (bands at 320 k-points) on 16 vCPUs (AMD EPYC).", "BoltzTraP2, band interpolation and Boltzmann transport, 2 runs (17 atoms): 3 s (7 bands, 24 irreducible k-points) and 4 s (9 bands, 57 irreducible k-points) on 4 vCPUs (Intel Xeon).", "Together these used 11 vCPU-minutes."]}}